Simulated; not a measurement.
{"formula": "Zn2AlO2N", "space_group": "Cmc2_1", "property": "point defect", "of": {"defect": "Li on Zn's site"}, "method": {"name": "HSE06 supercell at one k-point, with the atoms held where r²SCAN left them after a search in PBEsol, and corrected for its size", "program": "VASP 6.6.1, with our DFT code for the band gap and the permittivities, and pydefect 0.10.1 for the correction", "known_error": "Only two deep acceptors' levels were checked, which were 0.06 and 0.13 eV deeper than measured; it binds localised holes less deeply than our study in r²SCAN, by up to 2 eV in the widest gaps."}, "notes": ["Charges from +1 to −1 were calculated, in a supercell of 72 atoms whose images lie 9.5 Å apart. There, at one mean-value k-point, away from Γ, VASP relaxed ten defect structures with PBEsol, and then, with r²SCAN, the best at each charge that the defect held. A relaxation stops, often at its first step in the second functional, once it is predicted to gain under 4 meV more in the first or 8 meV in the second, and that gain is counted. One that runs out of steps may have up to 50 meV left. The size correction (after Kumagai and Oba) uses a static permittivity of 8.0 to 10.1 by axis.", "Only the nearest neighbours are listed, so longer bonds may be left out.", "The remaining notes are on the crystal's structure and ground state.", "The gap of an oxide of Zn, Cd, In or tetravalent Sn in r²SCAN is often half the real one."], "caution": "Some of these results are doubtful; see the notes after them.", "values": {"host_band_gap_eV": 3.31, "stable_charges": [0, -1], "further_charges_may_be_stable": true, "transition_levels": [{"charges": "0/-1", "above_valence_band_eV": 1.39, "below_conduction_band_eV": 1.92}]}, "structure": {"cell": {"a": 9.463, "b": 5.531, "c": 5.169}, "sites": [["Zn", "8b", 0.1594, 0.1751, 0], ["Al", "4a", 0, 0.3406, 0.4963], ["O", "8b", 0.1551, 0.1761, 0.6045], ["N", "4a", 0, 0.3548, 0.1405]], "relaxed_in": "r²SCAN", "starting_structure": "a calculated one from the Alexandria database"}, "ground_state": {"method": "r²SCAN", "program": "our DFT code", "energy_above_hull_meV_per_atom": 10, "magnetic_order": "none"}, "notes_on_the_results": {"notes": ["VASP then ran HSE06 on three of the defect's structures and on the perfect cell, with the atoms held. Those are the states that were stable in r²SCAN or might become so, and the hybrid hasn't tested any other charge. The valence-band top is the perfect cell's highest level, moved by r²SCAN's step from its k-point to the true top, and the gap of 3.3 eV is HSE06's by our DFT code.", "As the Fermi level rises through the gap, the defect's charge goes from 0 to −1. (0/−1) lies 1.39 eV above the valence-band top and 1.92 eV below the conduction-band bottom. No positive state was found to be stable in the gap (but no starting structure put a second hole into the first one's distortion).", "Counting from the valence-band top, the study from r²SCAN's energies, in the same gap, has (0/−1) at 1.65 eV. That study's energy at a charge of 0 isn't plain r²SCAN's, whose self-interaction tends to spread a carrier. The trapped hole's energy is taken from its orbital, as calculated in the same structure without that carrier.", "At a charge of −1, it has 3 O at 1.99 to 2.06 Å and 1 N at 2.00 Å, where Zn had 1 N at 1.95 Å and 3 O at 2.01 to 2.04 Å. At a charge of 0, with one unpaired electron and 79% of the atoms' spin on one N, it has 3 O at 1.95 to 1.98 Å and 1 N at 2.32 Å, where Zn had 1 N at 1.95 Å and 3 O at 2.01 to 2.04 Å.", "With self-interaction taken out, the study in r²SCAN traps a hole 1.65 eV from the valence-band top, at a charge of 0. Methods can differ by half an eV or more on such a carrier, even on one structure.", "HSE06 often makes so wide a gap too narrow, by a few tenths of an eV or, in the widest, by over 2 eV, so levels may lie further from one edge or both than is given, and one just inside the true gap may be missed."]}, "run_times": {"this_property": ["Our DFT code, r²SCAN single point (12 atoms, 72 k-points): 8 s on 4 vCPUs (AMD EPYC).", "Our DFT code, HSE06 single point with band energies (12 atoms, 105 k-points, bands at 4 k-points): 80 s on 16 vCPUs (AMD EPYC).", "Our DFT code, r²SCAN single point with band energies (12 atoms, 126 k-points, bands at 4 k-points): 25 s on 4 vCPUs (Intel Xeon Platinum 8259CL).", "Our DFT code, r²SCAN DFPT Γ-point phonons, permittivity and Born charges with their ground state (12 atoms, 120 k-points, further k-points of its own for the field's response): 38 s on 16 vCPUs (AMD EPYC).", "pydefect, finite-size charge corrections, 16 runs: 2 to 3 s each on 4 vCPUs, summing to 35 s.", "Its runs, timed or not, include those on the perfect crystal, and the semilocal search for the defect's structures."]}}